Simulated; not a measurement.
{"formula": "C15H9NO4", "space_group": "P-1", "property": "effective masses", "method": {"name": "r²SCAN+rVV10 without spin–orbit coupling or phonons, as the bare bands' conductivity masses, averaged over each edge's carriers at 300 K", "program": "The DFT code and BoltzTraP2 26.3.1"}, "notes": ["A carrier's mass is the harmonic mean over directions.", "The distance to the next band is the least at one k-point, among the states within 0.1 eV of the edge.", "Values are capped at 50 mₑ. A heavier mass is only rough, and the interpolation's noise can make it far too light.", "Coordinates of k are in the reciprocal axes of the conventional cell."], "caution": "Some of these results are doubtful; see the notes after them.", "values": {"electron_mass_mₑ": 2.1, "electron_masses_by_direction_mₑ": {"at 12° from [1−11]": 0.85, "at 22° from a": 4.6, "at 20° from the normal to the ac plane": 21}, "electron_density_of_states_mass_mₑ": 5.0, "effective_density_of_conduction_states_at_300_K_per_cm3": 2.8e+20, "conduction_bottom_at": "near k = (0.42, 0.24, 0.35)", "distance_to_the_next_conduction_band_eV": 0.02, "hole_mass_mₑ": 7.6, "hole_masses_by_direction_mₑ": {"at 9° from b": 4.5, "at 6° from [111]": 5.9, "at 26° from a": "over 50"}, "hole_density_of_states_mass_mₑ": 7.9, "effective_density_of_valence_states_at_300_K_per_cm3": 5.6e+20, "valence_top_at": "zone-boundary point k = (0, 0.5, −0.5)", "distance_to_the_next_valence_band_eV": 0.23}, "structure": {"cell": {"a": 6.427, "b": 7.262, "c": 12.426, "alpha": 101.72, "beta": 91.34, "gamma": 99.6}, "sites": [["C", "2i", 0.0078, 0.3282, 0.3309], ["C", "2i", 0.0371, 0.6175, 0.8544], ["C", "2i", 0.0514, 0.8303, 0.3485], ["C", "2i", 0.0535, 0.1331, 0.8604], ["C", "2i", 0.0914, 0.3873, 0.2372], ["C", "2i", 0.1173, 0.2715, 0.5158], ["C", "2i", 0.157, 0.9123, 0.182], ["C", "2i", 0.154, 0.3304, 0.4211], ["C", "2i", 0.1593, 0.2141, 0.6911], ["C", "2i", 0.2145, 0.8942, 0.2876], ["C", "2i", 0.2124, 0.7315, 0.6686], ["C", "2i", 0.2142, 0.1972, 0.7975], ["C", "2i", 0.2527, 0.6819, 0.8518], ["C", "2i", 0.281, 0.2796, 0.6045], ["C", "2i", 0.3418, 0.7376, 0.7599], ["H", "2i", 0.028, 0.4278, 0.0739], ["H", "2i", 0.0914, 0.1193, 0.9434], ["H", "2i", 0.2596, 0.4395, 0.2377], ["H", "2i", 0.2788, 0.9632, 0.131], ["H", "2i", 0.2813, 0.7708, 0.596], ["H", "2i", 0.319, 0.3885, 0.4138], ["H", "2i", 0.377, 0.924, 0.3203], ["H", "2i", 0.377, 0.2358, 0.8307], ["H", "2i", 0.5109, 0.7829, 0.7606], ["O", "2i", 0.0786, 0.8008, 0.4536], ["O", "2i", 0.3201, 0.6077, 0.0196], ["O", "2i", 0.4284, 0.2195, 0.0475], ["O", "2i", 0.4718, 0.3314, 0.6015], ["N", "2i", 0.3905, 0.69, 0.9476]], "relaxed_in": "r²SCAN+rVV10", "starting_structure": "a measured one from the Crystallography Open Database"}, "ground_state": {"method": "r²SCAN+rVV10", "program": "dft", "energy_above_hull_meV_per_atom": 369, "magnetic_order": "none"}, "notes_on_the_results": {"notes": ["Holes, whose edge lies at the zone-boundary point k = (0, 0.5, −0.5): 4.51 mₑ at 9° from b, 5.92 at 6° from [111] and 280 at 26° from a, with a harmonic mean of 7.61. Their density-of-states mass, with all bands and valleys, is 7.90 mₑ. At the edge's own wavevector, the next band lies 0.43 eV lower. Among the states within 0.1 eV of the edge, that vertical distance falls to about 0.23 eV.", "The remaining notes are on the crystal's structure and ground state.", "Its volume ends 8% smaller than in the measured structure from which it began. The calculation leaves out thermal and zero-point expansion.", "In our tests on crystals of molecules, so narrow a gap in r²SCAN+rVV10 was typically 25 to 40% narrower than HSE06's, which may itself be too narrow."], "on_the_method": {"known_error": "We have no test on crystals of molecules or on bands as narrow as its holes', whose masses depend strongly on the functional, and whose real carriers often hop as small polarons."}}, "run_times": {"this_property": ["r²SCAN+rVV10 single point with band energies, 7 runs (58 atoms, 18 k-points): from 7 s (bands at 1 k-point) to 2.2 min (bands at 320 k-points) on 16 vCPUs (Intel Xeon), summing to 7.0 min.", "BoltzTraP2, band interpolation and Boltzmann transport (58 atoms, 4 bands, 648 irreducible k-points): 20 s on 4 vCPUs (AMD EPYC).", "Together these used 1.9 vCPU-hours."]}}